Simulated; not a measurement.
{"formula": "K2NaInCl6", "space_group": "P2_1/c", "property": "lattice thermal conductivity", "of": {"temperature_K": 300}, "method": {"name": "the phonons' Boltzmann equation with three-phonon, four-phonon and isotope scattering, and wave-like tunnelling between branches, on forces from r²SCAN+rVV10", "program": "The DFT code, phono3py 4.13 and FourPhonon 1.3, with our own scripts for the force constants", "known_error": "In our tests near 300 K, some in PBEsol, crystals that were too anharmonic for this method or had imaginary modes came out at 0.3 to 4 times the measured value."}, "notes": ["The crystal is taken as perfectly ordered, and any mixing of its elements on one kind of site, as in a solid solution, would usually lower the conductivity, and greatly if their masses differ widely.", "An element's sites are numbered in the order in which the structure lists them.", "Wavevectors q are in the reciprocal axes of the conventional cell.", "The remaining notes are on the crystal's structure and ground state.", "The gap of a halide in r²SCAN+rVV10 is typically 25 to 35% too narrow, by our tests."], "caution": "Some of these results are doubtful; see the notes after them.", "structure": {"cell": {"a": 7.017, "b": 7.377, "c": 12.298, "beta": 124.53}, "sites": [["K", "4e", 0.2266, 0.0739, 0.7508], ["Na", "2a", 0, 0, 0], ["In", "2d", 0.5, 0, 0.5], ["Cl", "4e", 0.1596, 0.1864, 0.4545], ["Cl", "4e", 0.2725, 0.7104, 0.4551], ["Cl", "4e", 0.3512, 0.0173, 0.26]], "relaxed_in": "r²SCAN+rVV10", "starting_structure": "a calculated one from the Alexandria database"}, "values": {"conductivity_W_per_m_K": null}, "ground_state": {"method": "r²SCAN+rVV10", "program": "dft", "energy_above_hull_meV_per_atom": 0, "magnetic_order": "none"}, "notes_on_the_results": {"notes": ["The conductivity isn't settled, since at 300 K the calculated widths of its phonons are on average 8.3% of their frequencies, and we trust this perturbation theory only up to 8%. The fitted force constants give no imaginary phonon.", "The solution itself came to 0.61 W/(m K), as a mean over directions. That and the figures below may be far off, and count as no values. In our tests, crystals that were too anharmonic mostly came out at 0.4 to 0.9 times their measured conductivities, but CuI at 4 times. The force constants were fitted to the forces in 70 randomly displaced supercells, with Born charges found by perturbation theory with r²SCAN.", "By direction, the solution came to 0.53 W/(m K) along a, 0.65 along b and 0.57 along c, and its principal values are 0.52, 0.65 and 0.66. The lowest lies 19° from a.", "The heat capacity is 1.51 MJ/(m³ K). In displacements as large as classical thermal motion's, the cubic forces are 27% of the harmonic ones. The strongest bonds set that figure, which says little of a loosely held atom. Over all the modes, most of which carry little heat, the phonons' widths are on average 8.3% of their frequencies. Four-phonon collisions make 18% of the scattering of those that carry the heat.", "Half of the heat is carried by phonons below 32 cm⁻¹, and nine tenths below 167, in a spectrum that reaches 300. Half is carried by free paths of over 6.8 nm, in modes that hold 0.61% of the heat capacity. Half is carried by phonons that are faster than 1.7 km/s, and half by those that live longer than 3.8 ps. These medians follow whichever modes still carry the heat, so more scattering can raise them.", "By frequency, in steps of 25 cm⁻¹ from zero, the shares of the heat are 39, 33, 6, 4, 3, 3, 2, 3 and 2%, with 4% above 225. By branch, counted from the lowest at each wavevector, the first 6 carry 19, 22, 24, 4, 3 and 1%, and the other 54 together 27%.", "These are the 8 modes with the largest shares of the heat on this mesh of 315 wavevectors, each with its number of equivalent wavevectors, its frequency, speed and lifetime, and their joint share: branch 3 at q = (0, 1/7, 0), ×2, 24 cm⁻¹, 3.6 km/s, 11 ps, 4.2%; branch 3 at q = (1/9, 0, 0), ×2, 24 cm⁻¹, 3.7 km/s, 8.8 ps, 3.2%; branch 3 at q = (0, 1/7, 1/5), ×4, 35 cm⁻¹, 3.6 km/s, 5.3 ps, 3.2%; branch 3 at q = (1/9, 0, −1/5), ×2, 20 cm⁻¹, 3.3 km/s, 11 ps, 3.1%; branch 3 at q = (0, 0, 1/5), ×2, 26 cm⁻¹, 3.9 km/s, 6.5 ps, 2.6%; branch 2 at q = (0, 1/7, 0), ×2, 14 cm⁻¹, 2.1 km/s, 18 ps, 2.4%; branch 2 at q = (0, 0, 1/5), ×2, 14 cm⁻¹, 2.1 km/s, 18 ps, 2.2%; branch 3 at q = (1/9, 1/7, 0), ×4, 34 cm⁻¹, 3.4 km/s, 3.9 ps, 2.1%. The modes nearest Γ also stand for the longer waves that the mesh misses, so their shares, and those of the lowest frequencies, depend on the mesh. The four-phonon rates are sampled at random, so the lifetime and share of a mode that is scattered mostly that way can be far off.", "It would be 13% higher without four-phonon scattering, the same with one isotope of each element, and the same by relaxation times, which treat every collision as resisting the flow. Tunnelling between modes gives 45% of it, or 0.28 W/(m K), which is left out of the shares of the heat above. Our own correction for the longest sound waves, which phono3py's mesh samples poorly, gives 9% of the conductivity. In grains of 100 nm, whose walls scatter every phonon, it is 0.57 W/(m K), or 93% as much. That includes 0.28 W/(m K) of tunnelling, which was calculated again with the walls' scattering added to the modes' widths. Of the heat in those grains, tunnelling aside, half is carried below 34 cm⁻¹ and nine tenths below 180, and the lowest three branches carry 61%. With tunnelling, the conductivity within such a grain is 0.50 W/(m K) along a, 0.60 along b and 0.53 along c. Tunnelling isn't calculated again for the mean values without four-phonon scattering and with one isotope of each element, but is held at 0.28 W/(m K).", "By the fitted force constants, the lowest optical mode at Γ is 43 cm⁻¹, moving the atoms mostly along a, with 47% of its kinetic energy on Cl (21% on Cl2 and 20% on Cl1), 34% on In and 15% on K; and the lowest mode of the waves that double the cell, at q = (1/2, 0, 0), is 24 cm⁻¹, with 69% of its kinetic energy on Cl (39% on Cl3 and 17% on Cl1) and 26% on K. Under 40 cm⁻¹ the fit can be off by tens of cm⁻¹, and can hide a weak instability. A mode can be low because its atoms are heavy, so these shares needn't show which atom is held most loosely.", "At 300 K its phonons are strongly damped. Heat then also shifts their frequencies, which is left out, and can change the value by a third or more.", "A separate calculation of its harmonic spectrum, by frozen waves, found no imaginary mode at its own wavevectors.", "The remaining notes are on the crystal's structure and ground state.", "Learned potentials relaxed some other structures of this formula and put them higher, and DFT didn't calculate them, so one may still be lower."]}, "run_times": {"this_property": ["Drawing of randomly displaced supercells: 2 s on 4 vCPUs (AMD EPYC).", "r²SCAN+rVV10 single point, 74 runs: from 5 s (60 atoms, 2 k-points) to 51 s (100 atoms, 4 k-points) on 16 vCPUs, summing to 21 min.", "r²SCAN DFPT permittivity and Born charges with their ground state (20 atoms, 24 k-points, further k-points of its own for the field's response): 24 s on 16 vCPUs (Intel Xeon).", "phono3py and FourPhonon, phonon Boltzmann transport with three-phonon scattering and randomly sampled four-phonon processes, after a fit of force constants to given forces (20 atoms, 315 three-phonon q-points): 5.5 min on 16 vCPUs (AMD EPYC).", "Together these used 7.2 vCPU-hours."]}}